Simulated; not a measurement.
{"formula": "Ir4Au2B3", "space_group": "Amm2", "property": "Mössbauer parameters", "of": {"nucleus": "197Au"}, "method": {"name": "r²SCAN", "program": "dft", "known_error": "Those of linear gold(I) were 11 to 38% too small, and those of square-planar gold(III) up to 1.9 mm/s off, most of all where the measured one is near zero."}, "notes": ["Spin–orbit coupling is left out, which can move the gradients at and beside Ir and Au. In our tests it moved some heavy elements' by next to nothing, and Bi's in Bi₂Se₃ by over half.", "Where the asymmetry is near 1, the signs and Vzz's axis say little."], "structure": {"cell": {"a": 2.811, "b": 2.838, "c": 28.406}, "sites": [["Ir", "2a", 0, 0, 0], ["Ir", "2a", 0, 0, 0.4112], ["Ir", "2b", 0.5, 0, 0.0903], ["Ir", "2b", 0.5, 0, 0.6811], ["Au", "2a", 0, 0, 0.2586], ["Au", "2b", 0.5, 0, 0.8343], ["B", "2a", 0, 0, 0.1517], ["B", "2a", 0, 0, 0.555], ["B", "2b", 0.5, 0, 0.9428]], "relaxed_in": "r²SCAN", "starting_structure": "a guess, made by putting other elements into another crystal's structure, and relaxing or resizing it with learned potentials"}, "values": {"sites": {"Au1": {"isomer_shift_mm_per_s": null, "quadrupole_splitting_mm_per_s": -0.44, "Vzz_1e21_V_per_m2": -3.74, "asymmetry": 0.81, "Vzz_axis": "along a (towards a neighbouring Au)"}, "Au2": {"isomer_shift_mm_per_s": null, "quadrupole_splitting_mm_per_s": -0.39, "Vzz_1e21_V_per_m2": -3.35, "asymmetry": 0.73, "Vzz_axis": "along a (towards a neighbouring Au)"}}}, "ground_state": {"method": "r²SCAN", "program": "dft", "energy_above_hull_meV_per_atom": 46, "magnetic_order": "none"}, "notes_on_the_results": {"notes": ["The parameters are for atoms at rest. Velocities are for the γ ray of 77.3 keV. The splitting has the sign of eQVzz, for the ground level's tabulated quadrupole moment Q of +547 mb (Stone, IAEA, INDC(NDS)-0833, 2021). A site's number counts its element's sites in the structure's order.", "At Au1 the isomer shift comes out as −1.08 mm/s.", "At Au2 the isomer shift comes out as −0.93 mm/s.", "By Löwdin's projections in the DFT code, Au1's d orbitals hold 9.74 electrons, and dxy + dx²−y² − (dxz + dyz)/2 − dz² is −0.01, with z along the axis of Vzz; Au2's d orbitals hold 9.74 electrons, and dxy + dx²−y² − (dxz + dyz)/2 − dz² is −0.01, with z along the axis of Vzz. These counts move charge from anions to cations, so they compare only between sites with like neighbours, and to about 0.03 electron. A positive imbalance makes Vzz more positive, but uneven p orbitals, which aren't counted, often outweigh it.", "The isomer shift is against a source in Pt, from the density at the nucleus by a straight line that is fitted to the measured shifts of 12 sites. It misses those by nearly a fifth of their range, so the shift isn't given as a value."]}, "run_times": {"this_property": ["r²SCAN single point with electric field gradients (9 atoms, 3,360 k-points): 2.4 min on 4 vCPUs (Intel Xeon).", "r²SCAN single point with electric field gradients on a coarser k-mesh as a check (9 atoms, 1,824 k-points): 74 s on 4 vCPUs (Intel Xeon).", "r²SCAN single point (9 atoms, 784 k-points): 64 s on 4 vCPUs (AMD EPYC).", "Together these used 19 vCPU-minutes."]}}